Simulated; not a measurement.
{"formula": "Ca3SnBr8", "space_group": "R-3m", "property": "one free layer's structure and bands, and the energy to peel it off the crystal", "method": {"name": "r²SCAN+rVV10, with HSE06 for the gap that is marked so", "program": "dft", "known_error": "In our tests its exfoliation energies lay within the wide scatter of measurements for three crystals and 35% under the one measurement for a fourth, the gaps of 11 monolayers were on average a fifth narrower than tunnelling spectra give on a substrate (which itself narrows them), and the ionisation energies of three dichalcogenides were within 0.15 eV of the usual values on a substrate, so that with the narrow gaps their affinities came out 0.4 to 0.6 eV too large, while wide-gap BN's ionisation energy was 1.5 eV too small. Those tests were all without HSE06."}, "notes": ["The layer's other figures leave out spin–orbit coupling.", "The shortest contact between the crystal's layers is Br–Br.", "The layer was relaxed with about 14 Å of vacuum between its images, keeping its symmetry, and wasn't tested for distortions or unstable vibrations. Its cell is converged to about 0.3% by its stress, with any steps made between relaxations in fixed cells.", "The space group and the ground state are the bulk crystal's, as are the sizes of the errors in the later notes, though their warnings about the method hold for the layer too.", "The remaining notes are on the crystal's structure and ground state.", "The gap of a halide in r²SCAN+rVV10 is typically 25 to 35% too narrow, by our tests."], "caution": "Some of these results are doubtful; see the notes after them.", "values": {"exfoliation_energy_meV_per_Å2": 10.3, "exfoliation_energy_meV_per_atom": 54, "layer_band_gap_eV": 3.48, "layer_gap_is_direct": false, "layer_least_direct_gap_eV": 3.86, "layer_valence_top_at": "K", "layer_conduction_bottom_at": "Γ", "layer_band_gap_hse06_eV": 3.95, "layer_band_gap_with_spin_orbit_eV": 3.4, "layer_ionisation_energy_eV": 6.57, "layer_electron_affinity_eV": 3.09, "layer_magnetic_order": "none", "layer_thickness_between_outermost_nuclei_Å": 3.18, "layer_strain_when_freed_percent": -0.4, "layer_spacing_in_the_crystal_Å": 6.22, "shortest_contact_between_layers_Å": 3.9}, "structure": {"free_layer": {"layer_group_in_its_standard_setting": "p-3m1", "cell": {"a": 8.499, "b": 8.499, "gamma": 120.0}, "columns": ["element", "x", "y", "height_Å"], "atoms": [["Ca", 0.0, 0.5, 0.0], ["Ca", 0.5, 0.0, 0.0], ["Ca", 0.5, 0.5, 0.0], ["Sn", 0.0, 0.0, 0.0], ["Br", 0.171, 0.342, -1.589], ["Br", 0.171, 0.829, -1.589], ["Br", 0.658, 0.829, -1.589], ["Br", 0.6667, 0.3333, -1.557], ["Br", 0.3333, 0.6667, 1.557], ["Br", 0.342, 0.171, 1.589], ["Br", 0.829, 0.171, 1.589], ["Br", 0.829, 0.658, 1.589]], "relaxed_in": "r²SCAN+rVV10"}, "bulk_crystal": {"cell": {"a": 8.534, "c": 18.653}, "sites": [["Ca", "9d", 0.5, 0, 0.5], ["Sn", "3b", 0, 0, 0.5], ["Br", "6c", 0, 0, 0.2497], ["Br", "18h", 0.1624, 0.8376, 0.0825]], "relaxed_in": "r²SCAN+rVV10", "starting_structure": "a calculated one from the Alexandria database"}}, "ground_state": {"method": "r²SCAN+rVV10", "program": "dft", "energy_above_hull_meV_per_atom": 11, "magnetic_order": "none"}, "notes_on_the_results": {"notes": ["Where the edges lie is less sure than the gap, since other valleys may come close.", "In HSE06, by the DFT code, at the same positions and without spin–orbit coupling, the layer's gap is 3.95 eV, indirect by 0.38 eV. The crystal's gap in HSE06 is 3.84 eV.", "In the DFT code's r²SCAN+rVV10, the layer's gap is 3.40 eV with spin–orbit coupling and 3.48 eV without."]}, "run_times": {"this_property": ["r²SCAN+rVV10 single point, 10 runs (12 atoms): from 11 s to 22 s (both of those: 45 k-points) on 4 vCPUs (Intel Xeon), summing to 3.0 min.", "r²SCAN+rVV10 single point (12 atoms, 45 k-points): 8 s on 16 vCPUs (Intel Xeon).", "r²SCAN+rVV10 relaxation in a fixed cell, 3 runs (12 atoms, 9 k-points, cell with vacuum, 4 steps): 26 to 40 s each on 4 vCPUs (Intel Xeon), summing to 95 s.", "r²SCAN+rVV10 single point with band energies, 6 runs (12 atoms, 9 k-points, cell with vacuum): from 9 s (bands at 21 k-points) to 31 s (bands at 44 k-points) on 16 vCPUs, summing to 2.0 min.", "HSE06 single point with band energies (12 atoms, 9 k-points, bands at 3 k-points, cell with vacuum): 35 s on 32 vCPUs (Intel Xeon).", "HSE06 single point with band energies (12 atoms, 16 k-points, bands at 3 k-points): 18 s on 16 vCPUs (AMD EPYC).", "r²SCAN+rVV10+SOC single point with band energies (12 atoms, 9 k-points, bands at 10 k-points, cell with vacuum): 32 s on 16 vCPUs (Intel Xeon).", "Together these used 85 vCPU-minutes."]}}